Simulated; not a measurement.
{"material": "amorphous Ge₂₃S₇₇", "family": "selector and phase-change alloys", "design": {"base": "S", "second": "Ge", "second_percent": 23, "third": null, "third_percent": 0, "fourth": null, "fourth_percent": 0}, "nominal_atomic_percent": {"Ge": 23.0, "S": 77.0}, "method": "A learned potential (a NEP) cooled 6 melts of about 100 atoms (starting temperature 1200 K) at 0.7 K/ps, under 0.3 GPa, and another, PET-MAD, annealed them. r²SCAN+rVV10 then relaxed each glass's atoms and volume at 0 K. The melts were cooled under a load, which was chosen to bring six trial glasses near their measured densities. So fast a quench leaves more disorder than a real glass has, and the composition may really crystallise or unmix. VASP then calculated the cells in r²SCAN+rVV10 at one k-point, without spin. A cell counts as relaxed if no force is over 0.15 eV/Å. A learned potential proposes how the ions follow a strain or a field, and directions in which it slides are pinned. That can leave one cell's modulus a fifth too high. The moduli are Voigt's averages, an upper bound. Neighbours are counted within 0.4 Å of the sum of their covalent radii but not across four-membered rings, and their means are over the atoms. The mean bond length averages each kind of bond's median. The formation energy is from the elements' crystals and molecules, whose runs had their own cutoff and k-meshes, with no correction. The electrons' responses are plain r²SCAN's. The spectrum is of independent electrons on a finer mesh, with the empty bands raised by HSE06's shift. Tauc's line is fitted where α is 100,000 to 400,000 per cm. The index is at 1550 nm, from that spectrum alone. The index leaves out the defects' absorption, below the Tauc gap or under 0.25 eV in r²SCAN. A nearly gapless cell's index can be a fifth from the others'.", "check_against_measurements": {"summary": "Against measurements on chalcogenide films and glasses, this method's mean error, and its root-mean-square error in a change, were: density 3% low and 4% (32 cases, and 1 with no value); Young's modulus 14% low and 20% (32 cases); index 7% high and 11% (18 cases); dielectric constant κ 4% high and 24% (8 cases, and 2 with no value); Tauc gap 22% low and 29% (27 cases). Over amorphous materials of all sorts, they were 1% high and 2% for 50 bond lengths, and 1% high and 13% for 53 coordination numbers. Between like materials the Tauc gap did no better than predicting no change. There were too few cases to judge dielectric constant κ. No formation energy or thermal conductivity was compared.", "properties": {"density": {"bar": "met", "least_change_taken_as_resolved": "10%"}, "Young's modulus": {"bar": "missed, with an error in a change of 20%, against a bar of 13% and 44% for predicting no change", "least_change_taken_as_resolved": "22%"}, "refractive index": {"bar": "missed, with an error in a change of 11%, against a bar of 3.5% and 22% for predicting no change", "least_change_taken_as_resolved": "13%"}, "mean bond length": {"bar": "missed, with an error in a change of 2.7% among films, against a bar of 2% and 22% for predicting no change", "least_change_taken_as_resolved": "4%"}, "mean coordination number": {"bar": "missed, with an error in a change of 13% (15% among films), against a bar of 10% and 69% for predicting no change", "least_change_taken_as_resolved": "17%"}}, "failed": {"Tauc gap, between like materials": "an error in a change of 29%, against a bar of 9% and 24% for predicting no change"}}, "remarks": ["Tauc's line is fitted to the cells' mean r²SCAN spectrum of independent electrons, raised by that much, where α is 100,000 to 400,000 cm⁻¹."], "density_g_per_cm3": {"mean": 2.475, "standard_error": 0.02, "cells": 6}, "youngs_modulus_gpa": {"mean": 12.32, "standard_error": 0.613, "cells": 6}, "refractive_index": {"mean": 2.051, "standard_error": 0.014, "cells": 4}, "static_dielectric_constant": {"mean": 5.568, "standard_error": 0.071, "cells": 4}, "tauc_gap_ev": {"mean": 2.541, "standard_error": 0.04, "cells": 4}, "mean_coordination": {"mean": 2.46, "standard_error": 0.0, "cells": 6}, "mean_bond_length_angstrom": {"mean": 2.191, "standard_error": 0.0, "cells": 6}, "formation_energy_ev_per_atom": {"mean": -0.176, "standard_error": 0.002, "cells": 6}, "reuss_lower_bound_on_youngs_modulus_gpa": 9.914, "neighbours": {"Ge": {"S": {"number": 4.0, "median_distance_angstrom": 2.238}}, "S": {"Ge": {"number": 1.195, "median_distance_angstrom": 2.238}, "S": {"number": 0.805, "median_distance_angstrom": 2.052}}}, "spectrum": {"note": "Near and below the gap it includes the defect states that so fast a quench leaves.", "photon_energy_ev": [1.5, 2.0, 2.5, 3.0, 3.5, 4.0, 4.5, 5.0, 5.5], "epsilon_2": [0.0, 0.0, 0.01, 0.187, 1.29, 2.615, 3.648, 3.751, 3.702]}, "notes_on_the_results": {"remarks": ["HSE06's highest filled and lowest empty levels at Γ, which may be a defect's, lie 2.96, 2.93, 2.48, 2.66 eV apart in the cells. It puts the six levels on each side of the gap 0.77 eV further apart, on average, than r²SCAN does.", "The cells' own indices are 2.061, 2.010, 2.070, 2.063, and those cells' mean density is 2.473 g/cm³."]}, "run_times": ["melt and quench on a learned NEP in LAMMPS, and an anneal on PET-MAD-S 1.6, 6 runs (100 atoms): 1,222 to 1,445 s each on 4 vCPUs (AMD EPYC).", "r²SCAN+rVV10 relaxation in VASP, 6 runs (100 atoms): 386 to 576 s each on 16 vCPUs (AMD EPYC).", "r²SCAN response to a field in VASP, 4 runs (100 atoms): 955 to 3,408 s each on 16 vCPUs (AMD EPYC, Intel Xeon).", "r²SCAN+rVV10 force constants in VASP, 4 runs (100 atoms): 609 to 1,953 s each on 16 vCPUs (AMD EPYC).", "r²SCAN+rVV10 elastic constants in VASP, 6 runs (100 atoms): 952 to 1,793 s each on 16 vCPUs (AMD EPYC).", "HSE06 levels in VASP, 4 runs (100 atoms): 140 to 211 s each on 16 vCPUs (AMD EPYC, Intel Xeon).", "r²SCAN optical spectrum in VASP, 4 runs (100 atoms): 555 to 1,310 s each on 16 vCPUs (AMD EPYC, Intel Xeon)."]}